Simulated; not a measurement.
{"formula": "Au14ZnGa", "space_group": "Cmmm", "property": "Mössbauer parameters", "of": {"nucleus": "197Au"}, "method": {"name": "r²SCAN", "program": "dft", "known_error": "Those of linear gold(I) were 11 to 38% too small, and those of square-planar gold(III) up to 1.9 mm/s off, most of all where the measured one is near zero."}, "notes": ["Spin–orbit coupling is left out, which can move the gradients at and beside Au. In our tests it moved some heavy elements' by next to nothing, and Bi's in Bi₂Se₃ by over half."], "caution": "Some of these results are doubtful; see the notes after them.", "structure": {"cell": {"a": 8.099, "b": 8.311, "c": 8.181}, "sites": [["Au", "2a", 0, 0, 0], ["Au", "2b", 0.5, 0, 0], ["Au", "4e", 0.25, 0.25, 0], ["Au", "4f", 0.25, 0.25, 0.5], ["Au", "8n", 0, 0.2527, 0.255], ["Au", "8o", 0.249, 0, 0.2595], ["Zn", "2c", 0.5, 0, 0.5], ["Ga", "2d", 0, 0, 0.5]], "relaxed_in": "r²SCAN", "starting_structure": "a calculated one from the Alexandria database"}, "values": {"sites": {"Au1": {"isomer_shift_mm_per_s": null, "quadrupole_splitting_mm_per_s": 0.27, "Vzz_1e21_V_per_m2": 2.41, "asymmetry": 0.56, "Vzz_axis": "along c"}, "Au2": {"isomer_shift_mm_per_s": null, "quadrupole_splitting_mm_per_s": -0.2, "Vzz_1e21_V_per_m2": -1.89, "asymmetry": 0.25, "Vzz_axis": "along b"}, "Au3": {"isomer_shift_mm_per_s": null, "quadrupole_splitting_mm_per_s": -0.18, "Vzz_1e21_V_per_m2": -1.64, "asymmetry": 0.59, "Vzz_axis": "at 26° to its shortest bond (to Au)"}, "Au4": {"isomer_shift_mm_per_s": null, "quadrupole_splitting_mm_per_s": -1.15, "Vzz_1e21_V_per_m2": -10.7, "asymmetry": 0.2, "Vzz_axis": "along c"}, "Au5": {"isomer_shift_mm_per_s": null, "quadrupole_splitting_mm_per_s": -0.55, "Vzz_1e21_V_per_m2": -5.18, "asymmetry": 0.21, "Vzz_axis": "along a"}, "Au6": {"isomer_shift_mm_per_s": null, "quadrupole_splitting_mm_per_s": -0.68, "Vzz_1e21_V_per_m2": -6.43, "asymmetry": 0.11, "Vzz_axis": "along b"}}}, "ground_state": {"method": "r²SCAN", "program": "dft", "energy_above_hull_meV_per_atom": 26, "magnetic_order": "none"}, "notes_on_the_results": {"notes": ["The parameters are for atoms at rest. Velocities are for the γ ray of 77.3 keV. The splitting has the sign of eQVzz, for the ground level's tabulated quadrupole moment Q of +547 mb (Stone, IAEA, INDC(NDS)-0833, 2021). A site's number counts its element's sites in the structure's order.", "At Au1 the isomer shift comes out as −0.63 mm/s.", "At Au1, a coarser mesh of k-points changes the quadrupole splitting by 0.04 mm/s.", "At Au2 the isomer shift comes out as −0.64 mm/s.", "At Au2, a coarser mesh of k-points changes the quadrupole splitting by 0.01 mm/s.", "At Au3 the isomer shift comes out as −0.99 mm/s.", "At Au3, a coarser mesh of k-points changes the quadrupole splitting by 0.01 mm/s.", "At Au4 the isomer shift comes out as +0.02 mm/s.", "At Au5 the isomer shift comes out as −0.45 mm/s.", "At Au6 the isomer shift comes out as −0.34 mm/s.", "By Löwdin's projections in the DFT code, Au4's d orbitals hold 9.74 electrons, and dxy + dx²−y² − (dxz + dyz)/2 − dz² is −0.01, with z along the axis of Vzz; Au5's d orbitals hold 9.76 electrons, and dxy + dx²−y² − (dxz + dyz)/2 − dz² is 0.00, with z along the axis of Vzz; Au6's d orbitals hold 9.75 electrons, and dxy + dx²−y² − (dxz + dyz)/2 − dz² is −0.01, with z along the axis of Vzz. These counts move charge from anions to cations, so they compare only between sites with like neighbours, and to about 0.03 electron. A positive imbalance makes Vzz more positive, but uneven p orbitals, which aren't counted, often outweigh it.", "The isomer shift is against a source in Pt, from the density at the nucleus by a straight line that is fitted to the measured shifts of 12 sites. It misses those by nearly a fifth of their range, so the shift isn't given as a value.", "The remaining notes are on the crystal's structure and ground state.", "The crystal's relaxation began in space group Amm2 with 16 atoms in the primitive cell, and ended within 0.03 Å of the higher symmetry of space group Cmmm."]}, "run_times": {"this_property": ["r²SCAN single point with electric field gradients (16 atoms, 720 k-points): 4.8 min on 4 vCPUs (Intel Xeon).", "r²SCAN single point with electric field gradients on a coarser k-mesh as a check (16 atoms, 360 k-points): 2.2 min on 4 vCPUs (Intel Xeon).", "r²SCAN single point (16 atoms, 810 k-points): 2.1 min on 16 vCPUs (Intel Xeon).", "Together these used 62 vCPU-minutes."]}}